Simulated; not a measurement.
{"guest": "Ru", "face": "Mo(110)", "about": "Ru in place of Mo, from the face inwards. That bears on whether it gathers at the face of a growing film of Mo, or is buried in it. The face was cut from the crystal with a = 3.15 Å.", "method": "Plane-wave PAW DFT in VASP 6.6.1, with its usual datasets at 450 eV. rev-vdW-DF2 made the structures, from the proposals of the learned potential PET-MAD. RPBE, BEEF-vdW and r²SCAN+rVV10 are single points on those, with all lengths scaled to each one's own lattice. The face is an ideal one, in a small cell with no other defect, and energies are electronic unless they say otherwise. The slab is Mo48, 11.1 Å thick with its lowest 16 atoms held, in a cell of 0.56 nm² by 24.6 Å. Its k-mesh is 3×3 for structures and 5×5 for energies, which are extrapolated from a Gaussian smearing of 0.2 eV, and have a dipole correction. The slab's runs have no spin, and each state was tested for a magnet from one start in rev-vdW-DF2. Against rev-vdW-DF2's, lengths are +0.9% in RPBE, +0.6% in BEEF-vdW, +0.0% in r²SCAN+rVV10. The guest is counted from solid Ru, and the atom that it replaces from solid Mo.", "search": "One Mo atom was replaced in each of 3 of its planes. At each site, PET-MAD relaxed 32 starts up to 1.5 Å off the site, and DFT the lowest one or two that stayed within 2.4 Å of it and left the other atoms on theirs. Any structure in which whole planes of the film had slid was set aside, even if lower, since these values are for the unfaulted film. The guest may be lower between the atoms, on top of the face, or where a neighbour has filled the site, none of which is sought here, and nor is any barrier.", "known_errors": ["Our check against measurements, mostly quoted ones, had only lone atoms in pure metals, with no halogen and only two on a lattice site. It added the interstitials' zero-point energies. For the deepest H's energy against the enthalpy of solution in the bulk, in 14 cases (H), rev-vdW-DF2 was off by a mean 0.11 eV (24% of their mean size), and by 21% in the changes between them, which met our mark. The first figure is 42% in RPBE, 52% in BEEF-vdW and 23% in r²SCAN+rVV10. For the face's state against the deepest, beside the enthalpy of segregation, in 15 cases (C, S, Si and H), rev-vdW-DF2 was off by a mean 0.29 eV (23% of their mean size), and by 56% in the changes between them, which missed our mark. The first figure is 25% in RPBE, 25% in BEEF-vdW and 30% in r²SCAN+rVV10. Those on a lattice site were off by 0.70 eV (50%) and 0.75 eV (79%), against measurements that we had marked beforehand as weak.", "In random samples, the differences between a case's states and tops moved by a mean 0.01 eV (1% of their mean size) and at most 0.10 eV, in 174 cases, with two more k-points each way in rev-vdW-DF2. Lone atoms' formation energies then moved by a mean 0.01 eV (1% of their mean size) and at most 0.14 eV, in 171 cases. The Bader charges' grid wasn't tested.", "Our DFT code, a second code with its own datasets, differed on the energies between states and tops by a mean 0.02 eV (1% of their mean size) and at most 0.14 eV, in 122 cases, and in r²SCAN+rVV10 by a mean 0.02 eV (1% of their mean size) and at most 0.15 eV, in 122 cases. It didn't repeat the formation energies.", "On lattice sites, a larger slab moved those differences in rev-vdW-DF2 by a mean 0.11 eV (13% of their mean size) and at most 0.53 eV, in 18 cases, and the formation energies by a mean 0.09 eV (5% of their mean size) and at most 0.59 eV, in 20 cases.", "Between the atoms, a larger slab moved those differences in rev-vdW-DF2 by a mean 0.08 eV (4% of their mean size) and at most 0.37 eV, in 9 cases, and the formation energies by a mean 0.05 eV (4% of their mean size) and at most 0.20 eV, in 9 cases.", "With three times the starts, on the same potential, 1 of 119 states and 1 of 15 tops were new or over 0.05 eV lower."], "sites": [{"site_under_the_outermost_atoms_Å": 0.0, "the_guest_lies": "in the site", "formation_energy_eV": {"rev-vdW-DF2": 0.02, "RPBE": -0.04, "BEEF-vdW": -0.06, "r²SCAN+rVV10": -0.01, "range": "0.08 eV, of values near zero", "signs": "too near zero to tell"}, "energy_over_that_at_4.4_Å_eV": {"rev-vdW-DF2": -0.6, "RPBE": -0.63, "BEEF-vdW": -0.64, "r²SCAN+rVV10": -0.63, "range": "0.04 eV, 6% of their mean size", "signs": "agree"}, "in_rev-vdW-DF2": {"move_off_the_site_Å": 0.1, "height_over_the_clean_face's_outermost_atoms_Å": -0.1, "nearest_neighbours_Å": {"Mo": [2.59, 2.59, 2.75, 2.75, 2.75, 2.75, 3.0, 3.0, 3.14, 3.14]}, "bader_charge_e": -0.72, "largest_move_of_a_film_atom_Å": 0.03, "it_and_its_neighbours_Å": "Ru 0.00 0.00 -0.10; Mo 1.30 -0.92 -2.14; Mo -1.30 0.92 -2.14; Mo 2.59 0.91 0.01; Mo 0.00 2.75 0.01; Mo 0.00 -2.75 0.01; Mo -2.59 -0.92 0.01; Mo 1.28 1.81 -2.12; Mo -1.28 -1.81 -2.12; Mo 2.56 -1.81 -0.01; Mo -2.56 1.81 -0.01"}}, {"site_under_the_outermost_atoms_Å": 2.1, "the_guest_lies": "in the site", "formation_energy_eV": {"rev-vdW-DF2": 0.65, "RPBE": 0.63, "BEEF-vdW": 0.62, "r²SCAN+rVV10": 0.67, "range": "0.05 eV, 8% of their mean size", "signs": "agree"}, "energy_over_that_at_4.4_Å_eV": {"rev-vdW-DF2": 0.03, "RPBE": 0.04, "BEEF-vdW": 0.04, "r²SCAN+rVV10": 0.05, "range": "0.02 eV, of values near zero", "signs": "too near zero to tell"}, "in_rev-vdW-DF2": {"move_off_the_site_Å": 0.02, "height_over_the_clean_face's_outermost_atoms_Å": -2.15, "nearest_neighbours_Å": {"Mo": [2.72, 2.72, 2.74, 2.74, 2.74, 2.74, 2.74, 2.74, 3.01, 3.01, 3.11, 3.11, 3.12, 3.12]}, "bader_charge_e": -0.7, "largest_move_of_a_film_atom_Å": 0.08, "it_and_its_neighbours_Å": "Ru 0.00 0.00 -2.15; Mo -1.32 0.93 0.04; Mo 1.32 -0.93 0.04; Mo -2.58 -0.91 -2.13; Mo 0.00 2.74 -2.13; Mo 0.00 -2.74 -2.13; Mo 2.58 0.91 -2.13; Mo -1.29 0.92 -4.38; Mo 1.29 -0.91 -4.38; Mo -1.26 -1.78 -0.07; Mo 1.26 1.78 -0.07; Mo 2.54 -1.79 -2.13; Mo -2.54 1.80 -2.13; Mo -1.27 -1.80 -4.35; Mo 1.27 1.80 -4.35"}}, {"site_under_the_outermost_atoms_Å": 4.4, "the_guest_lies": "in the site", "formation_energy_eV": {"rev-vdW-DF2": 0.61, "RPBE": 0.59, "BEEF-vdW": 0.58, "r²SCAN+rVV10": 0.62, "range": "0.04 eV, 7% of their mean size", "signs": "agree"}, "in_rev-vdW-DF2": {"move_off_the_site_Å": 0.01, "height_over_the_clean_face's_outermost_atoms_Å": -4.38, "nearest_neighbours_Å": {"Mo": [2.74, 2.74, 2.74, 2.74, 2.74, 2.74, 2.75, 2.75, 3.12, 3.12, 3.12, 3.12, 3.12, 3.12]}, "bader_charge_e": -0.74, "largest_move_of_a_film_atom_Å": 0.04, "it_and_its_neighbours_Å": "Ru 0.00 0.00 -4.38; Mo 1.29 -0.92 -6.61; Mo -1.30 0.92 -6.61; Mo 0.00 2.74 -4.37; Mo 2.59 0.91 -4.37; Mo -2.59 -0.92 -4.37; Mo 0.00 -2.74 -4.37; Mo 1.29 -0.91 -2.12; Mo -1.29 0.91 -2.12; Mo 1.27 1.80 -6.58; Mo 2.55 -1.80 -4.38; Mo -1.28 -1.80 -6.58; Mo -2.55 1.80 -4.38; Mo 1.27 1.80 -2.17; Mo -1.28 -1.80 -2.17"}}], "run_times": ["rev-vdW-DF2 single points on a crystal at several volumes in VASP, 2 runs (1 to 2 atoms): 353 to 370 s each on 16 vCPUs (AMD EPYC).", "RPBE single points on a crystal at several volumes in VASP, 2 runs (1 to 2 atoms): 25 to 45 s each on 16 vCPUs (AMD EPYC).", "BEEF-vdW single points on a crystal at several volumes in VASP, 2 runs (1 to 2 atoms): 384 to 420 s each on 16 vCPUs (AMD EPYC).", "r²SCAN+rVV10 single points on a crystal at several volumes in VASP, 2 runs (1 to 2 atoms): 94 to 132 s each on 16 vCPUs (AMD EPYC).", "a search with the learned potential PET-MAD, 4 runs (48 atoms): 31 to 104 s each on 16 vCPUs (AMD EPYC, Intel Xeon).", "rev-vdW-DF2 relaxation of a slab in VASP, with the learned potential PET-MAD choosing the steps, 5 runs (48 atoms): 572 to 1,672 s each on 16 vCPUs (AMD EPYC, Intel Xeon).", "rev-vdW-DF2 single point on a slab in VASP, with Bader's charges by critic2, 4 runs (48 atoms): 887 to 1,284 s each on 16 vCPUs (AMD EPYC).", "RPBE, BEEF-vdW and r²SCAN+rVV10 single points on a slab in VASP, 4 runs (48 atoms): 2,633 to 4,453 s each on 16 vCPUs (AMD EPYC, Intel Xeon).", "rev-vdW-DF2 test for spin in VASP, 4 runs (48 atoms): 1,442 to 1,898 s each on 16 vCPUs (AMD EPYC, Intel Xeon)."]}